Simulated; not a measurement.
{"formula": "Sr3MgSb2O9", "space_group": "P-3m1", "property": "refractive index and optical absorption", "method": {"name": "r²SCAN by independent particles, moved to HSE06's gap, without excitons, local fields, phonons or spin–orbit coupling", "program": "dft", "known_error": "In our tests on 54 crystals with direct gaps over 1.2 eV, it missed the refractive index measured below the gap by 3% on average, while Abbe numbers were about a quarter too high, and absorption near the edge was often only half the measured."}, "notes": ["If p, d or f levels of Sb form a band edge, spin–orbit coupling mixes them, which can brighten a weak or forbidden transition, though not one that parity forbids, and can shrink the spread between polarisations.", "The onsets share the error of HSE06's gap. In our tests on 31 oxides and halides of Zn, Cd, Ga, In, Ge, Sn or Sb, HSE06's gap was nearly always narrower than the measured one, by 0.55 eV on average.", "The remaining notes are on the crystal's structure and ground state.", "The gap in r²SCAN is typically 20 to 30% too narrow, by our tests."], "values": {"refractive_index_at_long_wavelengths": 1.88, "electronic_permittivity": 3.53, "refractive_index_at_589_nm": 1.91, "refractive_index_at_589_nm_by_polarisation": {"across c": 1.91, "along c": 1.92}, "birefringence_at_long_wavelengths": 0.013, "birefringence_at_589_nm": 0.016, "abbe_number": 37, "onset_of_direct_absorption_at_1_per_μm_eV": 3.91, "onset_above_band_gap_eV": 0.92, "onset_of_direct_absorption_at_10_per_μm_eV": 5.18, "direct_absorption_at_589_nm_per_μm": 0, "efficiency_of_an_ideal_solar_cell_0.5_μm_thick_by_direct_absorption_percent": 0.5}, "structure": {"cell": {"a": 5.638, "c": 6.935}, "sites": [["Sr", "1a", 0, 0, 0], ["Sr", "2d", "1/3", "2/3", 0.3481], ["Mg", "1b", 0, 0, 0.5], ["Sb", "2d", "1/3", "2/3", 0.8264], ["O", "3e", 0.5, 0, 0], ["O", "6i", 0.1687, 0.8313, 0.674]], "relaxed_in": "r²SCAN", "starting_structure": "a calculated one from the Alexandria database"}, "ground_state": {"method": "r²SCAN", "program": "dft", "energy_above_hull_meV_per_atom": 0, "magnetic_order": "none"}, "notes_on_the_results": {"notes": ["Every transition is moved up by 0.97 eV, which makes the least direct gap 3.21 eV, as in HSE06. The band gap in HSE06 is 2.99 eV, and without phonons nothing is absorbed between the two.", "The transition across r²SCAN's least direct gap, at Γ, is forbidden or nearly so: its Kane energy 2|p|²/m is under 0.01 eV. The first transition at that point whose mean Kane energy is 1 eV or more lies 0.68 eV higher.", "Direct absorption that is under 1 per μm, but can still matter in a thick piece, begins at the least direct gap of 3.21 eV.", "Some polarisation reaches 1 per μm at 3.90 eV, and at 4.12 eV all of them do, a spread of 0.23 eV. By axis, it is first reached at 4.12 eV across c and 3.90 eV along c.", "Up to 10 eV, the mean ε₂, smoothed, has peaks of 0.94 at 5.6 eV and 5.2 at 9.5 eV.", "Sunlight (AM1.5G) offers 1.9 mA/cm² above the band gap of 2.99 eV, of which a film 500 nm thick on a mirror, with no reflection at its front, absorbs 0.2 by direct transitions. With only the radiative loss of a perfect absorber with that gap, a film's efficiency would be 0.5%."]}, "run_times": {"this_property": ["HSE06 single point with band energies (15 atoms, 4×4×4 k-mesh, bands at 1 k-point): 24 s on 16 vCPUs (AMD EPYC).", "r²SCAN single point with independent-particle optics, 2 runs (15 atoms, 100 k-points): 11 s (1 k-point for the optics, 37 empty bands) and 6.3 min (58 empty bands) on 4 vCPUs (AMD EPYC).", "Together these used 32 vCPU-minutes."]}}